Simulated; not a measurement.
{"material": "amorphous Si₀.₆Ge₀.₄O₂ on monolayer MoS₂", "family": "amorphous insulators on monolayer channels", "design": {"channel": "MoS2", "host": "Si", "guest": "Ge", "share": 0.4, "nitrogen": 0}, "what": "one periodic stack of amorphous Si₀.₆Ge₀.₄O₂ and monolayer MoS₂, with two interfaces", "formula": "Mo12Ge17H8O88S24Si25", "method": "A stack is periodic, with one perfect trigonal prismatic sheet of 12 formula units between the two faces of a film of the insulator. The film was melted and quenched alone by the learned potential PET-MAD, with every mass set to 25 u, and four hydrogens on each face, which extra anions balance (two H₂O in an oxide). Restraints kept it within 21 Å, the anions apart, and each hydrogen on an anion near its face. That potential, with D3's dispersion, laid the sheet on the film and set the stack's height. Then r²SCAN+rVV10 relaxed its atoms for up to about eight steps at Γ, and r²SCAN at one other k-point lined up the sheet and the film's middle by the potentials at their atoms. The insulator's edges are medians over 6 cells of the glass alone, which PET-MAD quenched and r²SCAN relaxed. They are from PBE0 with 1/ε∞ of exact exchange, in one snapshot of PET-MAD's zero-point and 300 K vibrations. The sheet is cut from the 2H crystal, as r²SCAN+rVV10 relaxes that. Its edges are the free sheet's in HSE06, each moved as spin–orbit coupling moves r²SCAN's. The code is our DFT code, but for the crystal, the spin–orbit shifts and the glass's ε∞, which are VASP's. VASP is version 6.6.1, in our patched build r9 for the channel, and its unpatched build for the permittivity. Stacks and cells of the glass are tested by their structures, with limits of our own, and those that fail are left out of the means. A stack fails if its film flew apart in the melt, if its film is polarised, if it holds a molecule of N₂, or if it partly crystallised. A cell of the glass fails for either of the last two reasons, and also counts as partly crystallised if neighbouring cations' bond-order vectors q₆ overlap by over 0.5 on average. One with a bond between two anions is also run in r²SCAN on 2×2×2 k-points, and fails unless it has a gap of at least 0.5 eV there. Any that fail several tests are counted under only one. The method's own check against measurements was made without these tests. A film counts as polarised if its ions' formal charges, such as −2 for O, add up to a dipole of over 15 e Å, or if its potential varies by over 1 eV with depth. That potential is r²SCAN's at the atoms, less the bulk glass's, averaged over each of six layers 3 Å deep, and without the part that the two surfaces share in the median of this design's films.", "check_against_measurements": {"summary": "This method failed its check, against 20 barriers for holes by photoemission on MoS₂ and WS₂ of one or more layers. A change of insulator was 1.31 eV off (root mean square), where 0.5 was allowed and predicting no change gives 1.28. The values were 1.0 eV off, and the worst, one each of TiO₂ and ZnO, 2.5 eV. Three changes of channel on silica were 0.95 eV off, against 0.57. Six conduction edges by internal photoemission were from 0.4 eV too low to 1.4 eV too high. These figures are from before hydrogen was tethered to the anions in the melt. The channel's gap, which the barrier for electrons subtracts, is unchecked, as are the density, the permittivity and the bonds.", "properties": {}}, "caveats": ["A stack has a gap if r²SCAN gives it over 0.3 eV at its one k-point. The others are averaged in, and the mean is unsound if they are the majority.", "By our own rule, a cell is partly crystallised if its cations' strongest Bragg peak is over half a perfect crystal's. Glassy ones have 0.15 to 0.4 of it, and some lie between.", "The hybrid's gaps of these glasses can miss those of real films by about 2 eV either way. Silica's is 9.9 eV against a measured 8.9 (Afanas'ev and Stesmans, 2000).", "The quick quench leaves defects in some films, such as molecules of water, or silicon with under four anions."], "caution": "Some of these results are doubtful; see the notes after them.", "against_photoemission": "This very pair wasn't compared. In the check's SiO₂ on monolayer MoS₂, the insulator's conduction edge over the channel's valence edge is 1.41 eV above one group's measured value. In the check's SiO₂ on multilayer MoS₂, the insulator's conduction edge over the channel's valence edge is 0.97 eV above one group's measured value. This design may miss by another amount.", "this_stack": {"electron_barrier_ev": 1.972, "hole_barrier_ev": 4.481, "r2scan_gap_at_one_k_point_ev": 1.784}, "mean_of_all_stacks": {"electron_barrier_ev": 1.994, "hole_barrier_ev": 4.46, "percent_with_a_gap": 100.0}, "stacks_in_the_mean": "3 of 16", "partly_crystallised": false, "strongest_bragg_peak_of_the_cations": 0.315, "closest_pair_across_without_hydrogen": {"atoms": "S–O", "angstrom": 3.03}, "hydrogens_on_no_anion": 0, "oxygens_with_two_or_more_hydrogens": 1, "silicons_with_under_four_anions": 0, "quench_ps": 13.8, "structure_from_learned_potential": {"lattice_angstrom": [[11.0, 0.0, 0.0], [-5.5, 9.526, 0.0], [0.0, 0.0, 27.378]], "sites_fractional": [["Mo", 0.2047, 0.7029, 0.0561], ["S", 0.8711, 0.3704, 0.0], ["S", 0.8723, 0.3705, 0.1135], ["Mo", 0.3704, 0.0361, 0.0565], ["S", 0.0376, 0.7035, 0.9994], ["S", 0.0394, 0.7052, 0.1128], ["Mo", 0.2057, 0.2033, 0.0562], ["S", 0.8706, 0.869, 0.9994], ["S", 0.8715, 0.87, 0.1131], ["Mo", 0.3716, 0.5355, 0.0567], ["S", 0.0387, 0.2033, 0.9994], ["S", 0.0393, 0.2042, 0.1123], ["Mo", 0.537, 0.8686, 0.0564], ["S", 0.2064, 0.5363, 0.9997], ["S", 0.2047, 0.5366, 0.1131], ["Mo", 0.5377, 0.3708, 0.0573], ["S", 0.2047, 0.0364, 0.9994], ["S", 0.2038, 0.0365, 0.1132], ["Mo", 0.7046, 0.703, 0.0565], ["S", 0.3724, 0.37, 0.9998], ["S", 0.3703, 0.3693, 0.1136], ["Mo", 0.8714, 0.0358, 0.0561], ["S", 0.5375, 0.7021, 0.9997], ["S", 0.5381, 0.7027, 0.1133], ["Mo", 0.7051, 0.2037, 0.057], ["S", 0.371, 0.8694, 0.9996], ["S", 0.3705, 0.8695, 0.1131], ["Mo", 0.8715, 0.5372, 0.0567], ["S", 0.5392, 0.2054, 0.001], ["S", 0.5374, 0.2029, 0.1137], ["Mo", 0.0378, 0.8702, 0.0561], ["S", 0.7041, 0.5362, 0.0], ["S", 0.7052, 0.5378, 0.1138], ["Mo", 0.0387, 0.3704, 0.0561], ["S", 0.7039, 0.0367, 0.9997], ["S", 0.7046, 0.0359, 0.1131], ["O", 0.0656, 0.1052, 0.6101], ["Ge", 0.4006, 0.4739, 0.6237], ["Si", 0.4918, 0.2682, 0.5004], ["O", 0.7221, 0.7286, 0.6853], ["O", 0.3248, 0.5551, 0.8716], ["O", 0.9928, 0.6959, 0.6902], ["O", 0.7288, 0.7304, 0.3621], ["O", 0.7584, 0.6738, 0.5291], ["Si", 0.2407, 0.5468, 0.764], ["O", 0.7984, 0.8514, 0.2758], ["Ge", 0.687, 0.1622, 0.2887], ["O", 0.1642, 0.603, 0.8012], ["O", 0.4251, 0.0591, 0.9084], ["Ge", 0.0692, 0.9619, 0.8169], ["O", 0.5434, 0.9557, 0.3767], ["O", 0.2779, 0.8935, 0.3464], ["O", 0.4713, 0.5508, 0.5137], ["O", 0.7177, 0.1511, 0.5137], ["O", 0.4692, 0.0237, 0.6572], ["Si", 0.9913, 0.6072, 0.4482], ["O", 0.9783, 0.8044, 0.3221], ["Si", 0.9371, 0.9975, 0.5752], ["Si", 0.9236, 0.7336, 0.541], ["Ge", 0.9038, 0.0343, 0.2706], ["O", 0.5736, 0.5834, 0.5995], ["Ge", 0.0834, 0.6054, 0.2476], ["O", 0.6657, 0.0967, 0.7655], ["Si", 0.8354, 0.1215, 0.4891], ["O", 0.325, 0.3342, 0.5824], ["O", 0.0345, 0.9494, 0.6861], ["Si", 0.451, 0.5849, 0.8337], ["O", 0.8486, 0.2758, 0.8799], ["O", 0.0619, 0.7259, 0.4066], ["Si", 0.6029, 0.5551, 0.543], ["Ge", 0.3182, 0.3843, 0.5217], ["O", 0.8359, 0.4858, 0.432], ["O", 0.7322, 0.8886, 0.7804], ["Ge", 0.6289, 0.4618, 0.7984], ["O", 0.0896, 0.4511, 0.2353], ["O", 0.0584, 0.1031, 0.3012], ["O", 0.5277, 0.8612, 0.2156], ["O", 0.5906, 0.4024, 0.5352], ["O", 0.4639, 0.5328, 0.3598], ["O", 0.7396, 0.5841, 0.2863], ["Si", 0.0898, 0.2182, 0.7554], ["O", 0.346, 0.2667, 0.4872], ["O", 0.4729, 0.1614, 0.7335], ["Ge", 0.7544, 0.7853, 0.8246], ["O", 0.948, 0.2559, 0.4582], ["O", 0.7585, 0.9902, 0.6943], ["O", 0.4635, 0.3195, 0.2727], ["O", 0.7617, 0.5025, 0.6481], ["O", 0.6287, 0.5391, 0.4305], ["O", 0.5388, 0.7943, 0.6514], ["O", 0.1961, 0.9692, 0.8557], ["Ge", 0.4467, 0.8732, 0.6284], ["O", 0.2935, 0.1283, 0.6601], ["Ge", 0.5814, 0.899, 0.4313], ["O", 0.471, 0.9146, 0.4728], ["O", 0.7997, 0.1043, 0.2993], ["O", 0.1705, 0.3953, 0.5112], ["O", 0.6451, 0.3765, 0.3611], ["Ge", 0.5394, 0.0296, 0.5223], ["O", 0.5773, 0.283, 0.4503], ["O", 0.4192, 0.7857, 0.303], ["O", 0.453, 0.1237, 0.5283], ["O", 0.948, 0.609, 0.2169], ["O", 0.9094, 0.0833, 0.5328], ["O", 0.0674, 0.548, 0.9012], ["O", 0.1314, 0.2177, 0.6984], ["O", 0.5103, 0.0588, 0.2978], ["Ge", 0.6516, 0.5456, 0.6823], ["O", 0.4057, 0.6193, 0.7805], ["Si", 0.1938, 0.5907, 0.652], ["O", 0.9555, 0.6792, 0.5914], ["O", 0.2501, 0.0534, 0.2591], ["O", 0.9898, 0.6884, 0.4971], ["Si", 0.339, 0.9616, 0.8619], ["O", 0.2853, 0.2483, 0.348], ["Si", 0.6732, 0.422, 0.4179], ["Ge", 0.0997, 0.7619, 0.3455], ["Si", 0.5915, 0.6346, 0.3952], ["Si", 0.4308, 0.9163, 0.3333], ["O", 0.5141, 0.9177, 0.5701], ["Si", 0.3697, 0.0583, 0.6911], ["Si", 0.1338, 0.103, 0.6619], ["O", 0.0737, 0.6168, 0.3115], ["O", 0.902, 0.0739, 0.2091], ["Si", 0.8119, 0.741, 0.312], ["Si", 0.5551, 0.1482, 0.7807], ["O", 0.6623, 0.4719, 0.7369], ["Ge", 0.2869, 0.4026, 0.3626], ["O", 0.924, 0.1568, 0.7626], ["Si", 0.1008, 0.396, 0.4588], ["O", 0.2223, 0.5884, 0.7097], ["O", 0.268, 0.7514, 0.6317], ["O", 0.7647, 0.63, 0.8174], ["O", 0.5446, 0.7277, 0.4264], ["O", 0.9878, 0.9003, 0.5473], ["O", 0.6255, 0.2999, 0.8111], ["O", 0.4386, 0.0232, 0.8144], ["Si", 0.7663, 0.0314, 0.7517], ["Ge", 0.2118, 0.6261, 0.8632], ["O", 0.7567, 0.9951, 0.4492], ["O", 0.3673, 0.5858, 0.2396], ["Ge", 0.6232, 0.4033, 0.2994], ["Si", 0.707, 0.8537, 0.6591], ["Si", 0.9317, 0.5968, 0.6422], ["Si", 0.074, 0.8464, 0.7158], ["O", 0.4775, 0.4516, 0.8251], ["O", 0.026, 0.519, 0.6405], ["O", 0.268, 0.5155, 0.6242], ["O", 0.2073, 0.4463, 0.3165], ["O", 0.2065, 0.398, 0.4174], ["O", 0.4642, 0.4532, 0.6793], ["O", 0.3061, 0.8053, 0.8755], ["O", 0.7312, 0.3297, 0.2749], ["Si", 0.2244, 0.4439, 0.2575], ["Ge", 0.2509, 0.1988, 0.2851], ["O", 0.2494, 0.7433, 0.2285], ["Si", 0.3923, 0.7434, 0.2455], ["O", 0.0235, 0.8335, 0.772], ["O", 0.7973, 0.9062, 0.6087], ["O", 0.2438, 0.9151, 0.7154], ["O", 0.1727, 0.3798, 0.7718], ["O", 0.2271, 0.3056, 0.2404], ["O", 0.0849, 0.5333, 0.4558], ["O", 0.5936, 0.7189, 0.8554], ["O", 0.9154, 0.905, 0.8517], ["O", 0.137, 0.1268, 0.7894], ["H", 0.9913, 0.1538, 0.2001], ["H", 0.5825, 0.8309, 0.1974], ["H", 0.8718, 0.5916, 0.2391], ["H", 0.3458, 0.0809, 0.2511], ["H", 0.8146, 0.2058, 0.9053], ["H", 0.4283, 0.1478, 0.9107], ["H", 0.9965, 0.4525, 0.8914], ["H", 0.7659, 0.2715, 0.8659]]}, "structure_after_r2scan": {"lattice_angstrom": [[11.0, 0.0, 0.0], [-5.5, 9.526, 0.0], [0.0, 0.0, 27.378]], "sites_fractional": [["Mo", 0.2465, 0.7496, 0.0572], ["S", 0.913, 0.4161, 0.0005], ["S", 0.9133, 0.4165, 0.1143], ["Mo", 0.4133, 0.083, 0.0572], ["S", 0.0803, 0.7498, 0.9999], ["S", 0.0804, 0.7505, 0.114], ["Mo", 0.2469, 0.2501, 0.0574], ["S", 0.9132, 0.9163, 0.9998], ["S", 0.9139, 0.916, 0.1138], ["Mo", 0.4129, 0.5826, 0.0574], ["S", 0.0801, 0.25, 0.0002], ["S", 0.0795, 0.2495, 0.1141], ["Mo", 0.5795, 0.9165, 0.0571], ["S", 0.2472, 0.5831, 0.0004], ["S", 0.2462, 0.5829, 0.1144], ["Mo", 0.5801, 0.417, 0.0575], ["S", 0.2471, 0.084, 0.0002], ["S", 0.2464, 0.0828, 0.1142], ["Mo", 0.7473, 0.7498, 0.057], ["S", 0.4135, 0.4167, 0.0003], ["S", 0.4131, 0.4163, 0.1146], ["Mo", 0.9129, 0.0827, 0.0571], ["S", 0.5795, 0.7493, 0.0002], ["S", 0.5806, 0.7498, 0.1139], ["Mo", 0.7465, 0.2499, 0.0573], ["S", 0.4129, 0.9156, 0.0005], ["S", 0.4127, 0.9165, 0.1143], ["Mo", 0.9136, 0.5833, 0.0572], ["S", 0.5802, 0.2508, 0.0005], ["S", 0.5798, 0.2497, 0.1145], ["Mo", 0.0801, 0.9164, 0.0568], ["S", 0.7466, 0.5828, 0.0001], ["S", 0.7475, 0.5836, 0.1144], ["Mo", 0.0798, 0.4165, 0.0572], ["S", 0.7462, 0.0832, 0.9999], ["S", 0.746, 0.0831, 0.114], ["O", 0.0528, 0.0913, 0.6103], ["Ge", 0.3879, 0.4587, 0.6243], ["Si", 0.4765, 0.2507, 0.4996], ["O", 0.7107, 0.7158, 0.6847], ["O", 0.3194, 0.5476, 0.8724], ["O", 0.9832, 0.6852, 0.6899], ["O", 0.7139, 0.7136, 0.3596], ["O", 0.7469, 0.6555, 0.5298], ["Si", 0.2319, 0.5351, 0.7656], ["O", 0.7884, 0.8352, 0.2733], ["Ge", 0.6723, 0.1435, 0.2868], ["O", 0.1591, 0.5947, 0.803], ["O", 0.4246, 0.0641, 0.9059], ["Ge", 0.0625, 0.9507, 0.817], ["O", 0.531, 0.9443, 0.3771], ["O", 0.2638, 0.8767, 0.3472], ["O", 0.4593, 0.5346, 0.5136], ["O", 0.7025, 0.1321, 0.5142], ["O", 0.4574, 0.0115, 0.656], ["Si", 0.9772, 0.5905, 0.4482], ["O", 0.965, 0.7886, 0.3213], ["Si", 0.9252, 0.983, 0.5753], ["Si", 0.9128, 0.7183, 0.5412], ["Ge", 0.8911, 0.0186, 0.2693], ["O", 0.5607, 0.5662, 0.5996], ["Ge", 0.0761, 0.5938, 0.2461], ["O", 0.6582, 0.0863, 0.7644], ["Si", 0.8218, 0.1056, 0.4893], ["O", 0.3107, 0.3194, 0.5829], ["O", 0.0241, 0.9382, 0.6865], ["Si", 0.4443, 0.5754, 0.8344], ["O", 0.84, 0.3071, 0.877], ["O", 0.0421, 0.7038, 0.405], ["Si", 0.5904, 0.5378, 0.543], ["Ge", 0.3054, 0.3693, 0.5222], ["O", 0.8206, 0.466, 0.4348], ["O", 0.7223, 0.8755, 0.7797], ["Ge", 0.6211, 0.4527, 0.7985], ["O", 0.0803, 0.4382, 0.2346], ["O", 0.0438, 0.0875, 0.3012], ["O", 0.525, 0.8493, 0.2201], ["O", 0.5758, 0.3841, 0.5348], ["O", 0.4491, 0.5137, 0.3598], ["O", 0.7283, 0.5671, 0.2849], ["Si", 0.0821, 0.2067, 0.7558], ["O", 0.3306, 0.2502, 0.4877], ["O", 0.4662, 0.1523, 0.7321], ["Ge", 0.7474, 0.775, 0.8244], ["O", 0.9344, 0.2417, 0.4592], ["O", 0.7501, 0.9787, 0.6939], ["O", 0.4494, 0.3033, 0.2741], ["O", 0.7513, 0.4899, 0.6481], ["O", 0.6181, 0.5249, 0.4293], ["O", 0.5278, 0.7825, 0.6516], ["O", 0.1882, 0.9556, 0.8558], ["Ge", 0.4336, 0.859, 0.6286], ["O", 0.2827, 0.1169, 0.6597], ["Ge", 0.5694, 0.8835, 0.4305], ["O", 0.4579, 0.8956, 0.4725], ["O", 0.7831, 0.0839, 0.2987], ["O", 0.1586, 0.3814, 0.5114], ["O", 0.641, 0.3639, 0.3604], ["Ge", 0.5239, 0.0109, 0.5219], ["O", 0.5598, 0.266, 0.449], ["O", 0.4078, 0.7703, 0.3046], ["O", 0.4379, 0.1056, 0.5271], ["O", 0.9451, 0.6033, 0.2146], ["O", 0.8973, 0.0675, 0.5325], ["O", 0.0692, 0.5556, 0.9035], ["O", 0.1223, 0.2076, 0.6983], ["O", 0.4953, 0.0428, 0.2977], ["Ge", 0.6409, 0.5332, 0.6818], ["O", 0.3976, 0.6067, 0.7809], ["Si", 0.1823, 0.5765, 0.6535], ["O", 0.9468, 0.6641, 0.5912], ["O", 0.2348, 0.0351, 0.2606], ["O", 0.9795, 0.6758, 0.4966], ["Si", 0.3365, 0.9576, 0.8618], ["O", 0.2693, 0.2298, 0.3488], ["Si", 0.6606, 0.4059, 0.4175], ["Ge", 0.0858, 0.7453, 0.3444], ["Si", 0.579, 0.6185, 0.3937], ["Si", 0.4174, 0.9017, 0.3337], ["O", 0.4956, 0.898, 0.5696], ["Si", 0.3601, 0.0478, 0.6907], ["Si", 0.1229, 0.0914, 0.6621], ["O", 0.0618, 0.6018, 0.3101], ["O", 0.8926, 0.0677, 0.2088], ["Si", 0.7992, 0.7246, 0.3099], ["Si", 0.5484, 0.139, 0.7795], ["O", 0.6538, 0.4645, 0.737], ["Ge", 0.272, 0.3847, 0.3627], ["O", 0.9159, 0.1429, 0.7628], ["Si", 0.088, 0.3809, 0.4592], ["O", 0.2113, 0.5743, 0.7111], ["O", 0.2555, 0.7371, 0.6332], ["O", 0.758, 0.6198, 0.8175], ["O", 0.5335, 0.7129, 0.425], ["O", 0.9755, 0.8849, 0.5478], ["O", 0.6211, 0.2918, 0.8094], ["O", 0.4306, 0.0155, 0.8129], ["Si", 0.7579, 0.0194, 0.7514], ["Ge", 0.2112, 0.6242, 0.8647], ["O", 0.7441, 0.9805, 0.449], ["O", 0.3574, 0.571, 0.2412], ["Ge", 0.6116, 0.387, 0.2988], ["Si", 0.6961, 0.8415, 0.6591], ["Si", 0.9215, 0.5834, 0.6426], ["Si", 0.0644, 0.8352, 0.716], ["O", 0.4706, 0.4417, 0.8258], ["O", 0.0146, 0.5044, 0.6418], ["O", 0.2575, 0.503, 0.625], ["O", 0.1929, 0.4294, 0.3167], ["O", 0.1923, 0.3812, 0.4176], ["O", 0.4535, 0.4385, 0.6794], ["O", 0.3128, 0.8042, 0.8753], ["O", 0.7156, 0.3108, 0.2726], ["Si", 0.2129, 0.429, 0.2577], ["Ge", 0.2358, 0.1814, 0.2856], ["O", 0.2435, 0.7315, 0.2289], ["Si", 0.3847, 0.7294, 0.2468], ["O", 0.0139, 0.8217, 0.7721], ["O", 0.7845, 0.8919, 0.6082], ["O", 0.2344, 0.905, 0.7153], ["O", 0.1625, 0.3675, 0.7731], ["O", 0.2149, 0.29, 0.241], ["O", 0.0729, 0.5186, 0.4559], ["O", 0.5876, 0.7095, 0.8554], ["O", 0.9082, 0.8962, 0.8511], ["O", 0.1312, 0.1146, 0.7885], ["H", 0.9835, 0.147, 0.2004], ["H", 0.5562, 0.8271, 0.19], ["H", 0.8641, 0.5782, 0.2352], ["H", 0.3299, 0.061, 0.252], ["H", 0.7916, 0.2496, 0.9048], ["H", 0.395, 0.1284, 0.9167], ["H", 0.9883, 0.4669, 0.8919], ["H", 0.7671, 0.3048, 0.8564]]}, "definitions": "The barrier for holes is the channel's valence edge less the insulator's, and that for electrons is the insulator's conduction edge less the channel's. By our own rule, the glass's valence edge passes over one filled level for every 20 anions, which in oxides usually puts it 0.2 to 0.7 eV under the highest, and with nitrogen can put it further. Its conduction edge passes over up to as many empty levels that are spread over fewer than ten atoms.", "notes_on_the_results": {"caveats": ["The barriers rest on the dipoles of the film's faces, which the potential and the assumed amount of hydrogen set, and the standard errors leave that out. The potential feels no long-range field, and nothing keeps a film unpolarised. So a stack's barriers are for the film's middle, between faces whose own can differ by up to 1 eV in the stacks that count. An insulator that is grown on a sheet may meet it quite differently, and its screening of the sheet's gap isn't included."]}, "run_times": ["r²SCAN and HSE06 on the channel in our DFT code, 2 runs (3 to 12 atoms): 8 to 30 s each on 16 vCPUs (AMD EPYC, Intel Xeon).", "melt, quench and vibrations of the glass with PET-MAD, 6 runs (114 atoms): 1,279 to 2,424 s each on 4 vCPUs (AMD EPYC, Intel Xeon).", "r²SCAN relaxation of the glass in our DFT code, 6 runs (114 atoms): 92 to 279 s each on 16 vCPUs (AMD EPYC, Intel Xeon).", "levels of the glass in our DFT code, once with HSE06 and twice with dielectric-dependent PBE0, 6 runs (114 atoms): 265 to 495 s each on 16 vCPUs (AMD EPYC, Intel Xeon).", "melt and quench of the film with PET-MAD, 16 runs (138 atoms): 881 to 2,428 s each on 4 vCPUs (AMD EPYC, Intel Xeon).", "relaxation of the sheet on the film with PET-MAD and D3, 16 runs (174 atoms): 375 to 649 s each on 4 vCPUs (AMD EPYC, Intel Xeon).", "r²SCAN+rVV10 relaxation of the stack in our DFT code, 16 runs (174 atoms): 62 to 186 s each on 16 vCPUs (AMD EPYC, Intel Xeon)."]}